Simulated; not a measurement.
{"formula": "WOF4", "space_group": "P-1", "property": "relaxed structure and ground state", "method": {"name": "r²SCANh", "program": "dft", "in_general": "The crystal is relaxed with density functional theory in a plane-wave PAW code, using r²SCANh, a hybrid of r²SCAN with a tenth of exact exchange, with spin. DFT starts from a learned potential's guess (PET-MAD or PET-OMat) where that lies near the starting structure, and from the starting structure too where the guess goes far. A few collinear magnetic orders are tried wherever a moment survives, and the relaxation keeps the starting symmetry unless such an order lowers it. All this is at 0 K, for perfectly ordered crystals, without zero-point energy, spin–orbit coupling, a Hubbard U or long-range dispersion forces. Here r²SCAN relaxes each crystal first and searches its magnetic orders. r²SCANh then relaxes it again on a coarser k-mesh, and its energy is corrected to the usual mesh by the change that r²SCAN shows between the two. That leaves an error of about 2 meV per atom in an insulator, and up to 20 in a metal. Where both functionals give a crystal no moments and a gap of over 0.15 eV, and r²SCAN shows that the coarser mesh displaces its structure, that is corrected in the same way.", "caveats": ["The real crystal has rings of four W joined through F, with O and F mixed on outer sites. This is an ordered model of it, in P-1."]}, "structure": {"cell": {"a": 5.101, "b": 8.667, "c": 8.691, "alpha": 112.17, "beta": 93.43, "gamma": 93.7}, "sites": [["W", "2i", 0.0218, 0.1931, 0.2783], ["W", "2i", 0.2634, 0.7244, 0.2491], ["O", "2i", 0.1347, 0.1678, 0.0955], ["O", "2i", 0.3671, 0.5389, 0.2234], ["F", "2i", 0.0851, 0.3354, 0.8353], ["F", "2i", 0.1095, 0.6031, 0.667], ["F", "2i", 0.1281, 0.7794, 0.4644], ["F", "2i", 0.1122, 0.9862, 0.294], ["F", "2i", 0.3166, 0.2915, 0.4241], ["F", "2i", 0.3148, 0.9113, 0.7852], ["F", "2i", 0.3442, 0.7447, 0.0551], ["F", "2i", 0.448, 0.1318, 0.6359]], "relaxed_in": "r²SCANh", "starting_structure": "a guess, made by exchanging O and F in an entry of the Crystallography Open Database", "before_relaxation": {"space_group": "P-1", "cell": {"a": 5.15, "b": 8.676, "c": 8.676, "alpha": 112.42, "beta": 93, "gamma": 93}, "sites": [["W", "2i", 0, 0.2059, 0.2941], ["W", "2i", 0.2649, 0.7368, 0.2368], ["O", "2i", 0.1081, 0.1684, 0.1078], ["O", "2i", 0.3448, 0.5554, 0.228], ["F", "2i", 0.0782, 0.3331, 0.8331], ["F", "2i", 0.1081, 0.6078, 0.6684], ["F", "2i", 0.1285, 0.7816, 0.4734], ["F", "2i", 0.1285, 0.9734, 0.2816], ["F", "2i", 0.3103, 0.2844, 0.4224], ["F", "2i", 0.3103, 0.9224, 0.7844], ["F", "2i", 0.3448, 0.728, 0.0554], ["F", "2i", 0.4419, 0.1355, 0.6355]]}}, "values": {"volume_Å3_per_atom": 14.73, "density_g_per_cm3": 5.18, "formation_energy_eV_per_atom": -2.765, "band_gap_eV": 6.0, "least_direct_gap_eV": 6.01, "magnetic_order": "none"}, "notes_on_the_results": {"notes": ["Relaxed WOF₄: space group P-1, 24 atoms in the primitive cell, 14.73 Å³ per atom, 5.18 g/cm³", "Neighbours: W1 and W2 have 1 O at 1.66 Å and 5 F (4 at 1.83 to 1.93 and 1 at 2.34 Å) [WOF₅ octahedron, uneven bonds, angles 78 to 102°]. O1 and O2 have 1 W at 1.66 Å. F1, F2, F5, F6, F7 and F8 have 1 W at 1.83 to 1.85 Å. F3 and F4 have 2 W (1 at 1.93 and 1 at 2.34 Å) (166 to 172° apart).", "The strongest bonds, judged by their lengths, form separate W₄O₄F₁₆ groups, and the shortest contact between those is F–F at 2.70 Å.", "DFT ends in this structure both from the starting structure and from a learned potential's guess. Those two relaxations were in r²SCAN, from whose result r²SCANh went on.", "Formation energy: −2.765 eV per atom, from bcc W (space group Im-3m), O₂ molecules and F₂ molecules.", "Magnetism: no moments.", "r²SCAN had relaxed the crystal to 14.74 Å³ per atom.", "Band gap (r²SCANh): 6.00 eV, indirect, from the zone-boundary point k = (0.5, −0.5, 0.5) to a point near k = (0.37, −0.47, 0.26). At their nearest, the two edges' k-points lie 0.25 Å⁻¹ apart. The least direct gap is 6.01 eV, at the zone-boundary point k = (0.5, −0.5, 0.5). On this structure r²SCAN's gap is 5.05 eV, and its least direct gap is 5.06 eV. Here k is in the reciprocal axes of the conventional cell."]}, "run_times": {"this_calculation": ["The learned potential PET-MAD, first guess at the structure, which DFT may not use (24 atoms): 15 s on 4 vCPUs (AMD EPYC).", "r²SCAN single point, 3 runs (24 atoms): from 18 s (128 k-points) to 27 s (36 k-points, spin-polarised) on 16 vCPUs, summing to 72 s.", "r²SCAN single point (24 atoms, 12 k-points): 7 s on 4 vCPUs (AMD EPYC).", "r²SCAN relaxation, 3 runs (24 atoms): from 13 s (36 k-points, 9 steps) to 27 s (128 k-points, 2 steps) on 16 vCPUs (AMD EPYC), summing to 53 s.", "r²SCANh relaxation (24 atoms, 12 k-points, 6 steps): 42 s on 16 vCPUs (AMD EPYC).", "r²SCAN single point with band energies, 2 runs (24 atoms, 36 k-points): 8 s (bands at 54 k-points) and 13 s (bands at 113 k-points) on 16 vCPUs (AMD EPYC).", "r²SCANh single point with band energies (24 atoms, 16 k-points, bands at 2 k-points): 44 s on 16 vCPUs (Intel Xeon).", "Together these used 63 vCPU-minutes."]}}